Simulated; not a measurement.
{"formula": "Pt0.25Ni0.75Ge", "space_group": "Pnma", "property": "random alloy", "of": {"alloy": "Pt1-xNixGe", "x": 0.75}, "method": {"name": "r²SCAN on a special quasirandom cell of 64 atoms, at 0 K and without the entropy of mixing", "program": "The DFT code, and icet 4.0 for the arrangement", "known_error": "We have no test on such alloys, and in our tests on eight alloys of two metals, the mixing energy missed the measured or fitted one by 17 meV per atom on average, and by 48 in Cu–Au."}, "notes": ["Neither end member was found to have moments, and the cell was calculated without spin.", "The formation energy is relative to fcc Pt, ferromagnetic fcc Ni and diamond Ge."], "structure": {"cell": {"a": 5.415, "b": 3.524, "c": 5.925}, "sites": [[{"Pt": 0.25, "Ni": 0.75}, "4c", -0.003, 0.25, 0.1933], ["Ge", "4c", 0.3108, 0.25, 0.9146]], "relaxed_in": "r²SCAN", "starting_structure": "one between the relaxed PtGe and NiGe, both begun in the structure of PtGe, which is a measured one from the Crystallography Open Database"}, "values": {"mixing_energy_meV_per_atom": 6.6, "interaction_parameter_eV_per_shared_site": 0.07, "formation_energy_eV_per_atom": -0.309, "density_g_per_cm3": 9.72, "volume_Å3_per_atom": 14.13, "volume_above_vegards_law_percent": 0.7}, "ground_state": {"method": "r²SCAN", "program": "dft", "energy_above_hull_meV_per_atom": 11}, "notes_on_the_results": {"notes": ["Among measured and predicted phases the hull is of NiGe (Pnma) and NiPtGe2 (P2_1/m), and lies 4 meV per atom below the end members in this structure, from which the mixing energy is taken.", "The mixing energy takes the end members on the cell's own k-points, and would be 6.7 meV per atom with them on their usual meshes. In our tests on small cells of metals, the k-points left errors of up to 4 meV per atom in the mixing energy.", "The structure is the supercell's average, in PtGe's symmetry, and the atoms lie up to 0.15 Å from its sites. A learned potential took the relaxation's first steps, and DFT finished it.", "Another structure of this formula, one from OQMD in space group Pm, lies 3 meV per atom below the crystal, which counts as a tie, and has nearly the same volume."]}, "run_times": {"this_property": ["r²SCAN single point, 5 runs (8 atoms): from 9 s (72 k-points, spin-polarised) to 44 s (648 k-points) on 4 vCPUs, summing to 2.0 min.", "r²SCAN relaxation, 2 runs (8 atoms): 8 s (300 k-points, 5 steps) and 10 s (648 k-points, 4 steps) on 16 vCPUs (AMD EPYC).", "r²SCAN single point with band energies (8 atoms, 350 k-points, bands at 271 k-points): 10 s on 16 vCPUs (AMD EPYC).", "r²SCAN single point with density of states (8 atoms, 160 k-points, 1,280-point k-mesh for the density of states): 13 s on 4 vCPUs (AMD EPYC).", "r²SCAN+SOC single point with density of states (8 atoms, 160 k-points, 1,280-point k-mesh for the density of states): 25 s on 16 vCPUs (AMD EPYC).", "The learned potential PET-OMat, first guess at the structure, which DFT may not use (8 atoms): 11 s on 4 vCPUs (AMD EPYC).", "r²SCAN single point, 7 runs (8 atoms): from 8 s (320 k-points, light settings) to 63 s (960 k-points) on 4 vCPUs (AMD EPYC), summing to 2.9 min.", "r²SCAN single point (64 atoms, 120 k-points): 4.3 min on 16 vCPUs (AMD EPYC).", "r²SCAN relaxation, 3 runs: from 8 s (8 atoms, 350 k-points, 6 steps) to 6.0 min (64 atoms, 60 k-points, 4 steps) on 16 vCPUs (AMD EPYC), summing to 6.3 min.", "r²SCAN single point with band energies (8 atoms, 400 k-points, bands at 345 k-points): 6 s on 16 vCPUs (AMD EPYC).", "The learned potential PET-MAD, relaxations of the shaken end members, with the choice of their supercell (64 atoms): 46 s on 4 vCPUs (AMD EPYC).", "icet and the learned potential PET-MAD, search for a special quasirandom structure, and its relaxation to start DFT from (64 atoms): 2.3 min on 4 vCPUs (AMD EPYC).", "Together these used 3.7 vCPU-hours.", "Of these, the runs added for a random alloy's supercell (methods run: r²SCAN, a learned potential) used 3.5 vCPU-hours.", "A calculation may also rest on runs that weren't added for it.", "Its runs, timed or not, include those on its pure end members."]}}